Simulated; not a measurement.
{"formula": "TiGa3", "space_group": "I4/mmm", "property": "phonon-limited electrical resistivity", "method": {"name": "Harmonic phonons and their coupling to the electrons by linear response in r²SCAN, without spin–orbit coupling, and then the Boltzmann equation, whose result our own script scales to the converged plasma energy", "program": "dft", "known_error": "In our tests it gave 0.35 to 1.6 times the measured resistivities of 37 compounds, and typically 0.85 times."}, "notes": ["The mesh of phonons stands for a supercell 11 Å wide. The electrons' smearing of 0.4 eV, with which the phonons were calculated, can hide a weak charge-density wave. For the sums over the Fermi surface, the phonons and their coupling were interpolated onto a much denser mesh.", "The resistivity that is given without an axis is the inverse of the conductivity's mean over directions, the mean free path is a mean too, and the plasma energy a root mean square.", "In our tests on 20 superconductors, λ in r²SCAN was typically 1.5 times the value inferred from experiment."], "caution": "Some of these results are doubtful; see the notes after them.", "structure": {"cell": {"a": 3.761, "c": 8.733}, "sites": [["Ti", "2a", 0, 0, 0], ["Ga", "2b", 0, 0, 0.5], ["Ga", "4d", 0, 0.5, 0.25]], "relaxed_in": "r²SCAN", "starting_structure": "a measured one from the Crystallography Open Database"}, "values": {"resistivity_300K_microohm_cm": 12, "resistivity_by_axis_300K_microohm_cm": {"a": 12, "c": 13}, "resistivity_rise_300K_percent_per_K": 0.37, "resistivity_77K_microohm_cm": 1.6, "resistivity_of_8nm_wire_along_best_of_three_axes_300K_microohm_cm": 28, "current_weighted_mean_free_path_300K_nm": 13, "drude_lifetime_300K_fs": 18, "electronic_thermal_conductivity_by_wiedemann_franz_300K_W_per_m_K": 61, "plasma_energy_eV": 4.8, "plasma_energy_by_axis_eV": {"a": 5.0, "c": 4.5}, "root_mean_square_fermi_speed_1e6_m_per_s": 0.65, "states_of_both_spins_at_fermi_level_per_eV_per_atom": 0.32, "electron_phonon_coupling_lambda": 0.23, "transport_electron_phonon_coupling": 0.25, "phonon_energy_below_which_half_of_the_transport_coupling_lies_meV": 19, "phonon_energy_below_which_half_of_the_resistivity_at_77K_lies_meV": 17}, "ground_state": {"method": "r²SCAN", "program": "dft", "energy_above_hull_meV_per_atom": 0, "magnetic_order": "none"}, "notes_on_the_results": {"notes": ["In μΩ cm, the resistivity is 1207 times the transport coupling, λ_tr, over the square of the plasma energy in eV, times 0.94 for how fully 300 K excites the phonons, and times 0.98 for the rest: the current favours the states that scatter least, and the bands change within kT of the Fermi level. The rise with temperature and the value at 77 K are by Ziman's formula, which at 77 K lay 10 to 80% above the full Boltzmann equation in our tests.", "The wire is a square one along c, the best of three directions at right angles, whose walls scatter every electron diffusely. Wires in other directions may differ: in our two tests on cubic metals, they gave up to 7% more in NiAl, and about twice as much in ReO₃.", "The mean free path isn't scaled to the converged plasma energy, and its convergence with the mesh for the Fermi surface wasn't checked. With an eighth of the points on the mesh for the Fermi surface, the resistivity comes out within 1%, and the wire's differs by 3%. The full mesh's density of states is within 3% of the converged one. The phonons' own mesh wasn't refined. The phonons were calculated directly at none of the wavevectors that would double the primitive cell, so an instability there could be missed."]}, "run_times": {"this_property": ["r²SCAN single point (4 atoms, 147 k-points): 5 s on 4 vCPUs (Intel Xeon Platinum 8488C).", "r²SCAN relaxation, 2 runs (4 atoms, 4 steps): 10 s (600 k-points) and 20 s (3,888 k-points) on 4 vCPUs.", "r²SCAN DFPT electron–phonon coupling with its ground state, Boltzmann resistivity and Eliashberg equations (4 atoms, 9×9×9 k-mesh, 3×3×3 q-mesh, 22×22×22 fine k- and q-mesh): 23 min on 16 vCPUs (AMD EPYC).", "Together these used 6.1 vCPU-hours."]}}